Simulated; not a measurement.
{"material": "amorphous SiO₂/largely crystalline HfO₂ with an oxide layer of 50% Sn and 50% Te", "family": "dipole layers between amorphous silica and largely crystalline hafnia", "design": {"dopant": "Sn", "codopant": "Te", "share": 50}, "added_cations_1e14_per_cm2": {"Sn": 3.63, "Te": 3.63}, "method": "Learned potentials made this structure. NEP89 quenched the two films, and PET-MAD relaxed them, and then, with every mass set to 25 u, melted the middle of the stack at 5000 K, held it at 3200 K for 4.5 ps, cooled it to 1400 K in 9 ps and then to 100 K, and relaxed it. r²SCAN at 500 eV (PAW, Γ point, dipole correction) then relaxed it for up to 12 steps, towards 0.12 eV/Å. Atoms tagged 0 stayed where the potentials put them, and those tagged 2 moved as one body. The undoped stacks' and crystalline oxides' values were calculated beforehand in the DFT code, with the same PAW files. A threshold shift is the vacuum step of a blank, which is the same stack with a layer of HfO₂, less this stack's.", "check_against_measurements": "This method missed its check: for six elements, differences between mean shifts were 0.32 V off, where 0.25 was allowed and predicting no change gives 0.44. That supports a large change's direction, and not its size. The other quantities are unchecked. No measured shift was compared for Sn. No measured shift was compared for Te.", "limits": "There is no silicon channel, gate metal or fixed charge, and the layer was put at the interface by hand. The potentials have no explicit long-range electrostatics. PET-MAD's energies favour large dipoles more than r²SCAN's do, so it probably exaggerates differences between layers. The slab's free faces can set its gap. The melt's height is fixed by an assumed volume for each oxide, which the added thickness mostly repeats.", "note": "This is one small glass. Its step scatters from glass to glass by 0.6 to 1.2 V, depending on the layer, so only the mean of many is a prediction. A state's shares are as the DFT code divides it among the atoms, and another division would give other shares.", "zero_of_the_shifts": "The blank only adds HfO₂ to HfO₂, which should shift nothing, yet its vacuum step lies 0.26 ± 0.05 V from that of the stack with no layer, for an unknown cause. So the zero of these shifts is unsure by about that much, and those from the blank were mostly more negative than the measured ones.", "threshold_shift_of_all_cells_V": {"mean": -0.39, "standard_error": 0.078, "cells": 126, "mean_from_the_stack_with_no_layer": -0.134}, "r2SCAN": {"vacuum_step_hafnia_less_silica_eV": -1.991, "slab_gap_eV": 3.163, "highest_filled_state_shares": {"Si": 0.02, "O": 0.88, "Hf": 0.01, "Te": 0.08, "Sn": 0.0}, "lowest_empty_state_shares": {"Si": 0.03, "O": 0.57, "Hf": 0.03, "Te": 0.04, "Sn": 0.34}, "threshold_shift_V": 0.213, "largest_force_left_eV_per_angstrom": 0.1, "dopants": {"Sn": {"effective_coordination_number": 4.66, "oxygen_bond_angstrom": 1.998, "share_of_its_oxygens_on_Si": 0.47, "share_of_its_oxygens_on_Hf": 0.35}, "Te": {"effective_coordination_number": 3.09, "oxygen_bond_angstrom": 1.907, "share_of_its_oxygens_on_Si": 0.0, "share_of_its_oxygens_on_Hf": 0.83}}, "Si_O_Si_bridges": 43, "oxygens_on_one_Si": 10, "O_O_bonds": 0}, "structure_from_the_learned_potentials": {"cell_angstrom": [10.5, 10.5, 30.0], "elements": "Si O O Si O O O O O O O O O O Si O O O O Si O Si O Si O O O Si O O Si O Si Si O O O O O Si O O Si Si Si Si Si O O O O O O Si Si O O O Si Si Si Si O O O O O O Si Si O O O O O Hf O O Hf Hf O O O Hf Hf O Hf O Hf O O Hf O O O O O O O O O O Hf Hf O Hf O Hf Hf Hf O O Hf O O O O O O O O Hf O O O O O O Hf O O Hf O Hf Hf O Hf O Hf Hf Hf O O O O O Te Sn O O Sn Te O O O O Sn Sn O Te O Te O O O O O O", "tags": "011000001100101101111111010100100110011011101011111001101100001100000110122221121212221222111222221221211121111121112211121121211222111122212122111111111111111111111111", "positions_angstrom": [[5.218, 5.362, 8.054], [2.127, 8.056, 12.424], [7.812, 3.825, 9.178], [4.324, 3.213, 6.165], [1.137, 1.319, 5.981], [6.629, 0.207, 6.183], [0.399, 10.289, 8.135], [4.559, 6.758, 7.495], [2.688, 3.89, 9.918], [1.686, 5.192, 18.545], [2.836, 3.386, 5.523], [2.194, 7.564, 6.711], [1.086, 8.598, 9.956], [7.838, 1.337, 8.3], [2.298, 2.413, 9.329], [8.527, 6.268, 9.943], [4.456, 1.588, 6.294], [9.137, 9.357, 9.893], [5.045, 7.068, 16.498], [8.687, 1.538, 12.109], [5.253, 5.334, 9.637], [3.865, 10.297, 9.204], [3.01, 1.087, 8.741], [5.824, 2.304, 11.755], [0.028, 6.51, 5.562], [9.324, 0.07, 12.375], [10.154, 7.907, 7.716], [1.102, 7.668, 11.268], [5.563, 3.87, 5.289], [4.366, 4.037, 7.587], [10.201, 4.035, 11.809], [4.326, 9.26, 6.342], [7.028, 4.199, 5.991], [9.022, 4.936, 9.172], [10.104, 7.99, 11.932], [3.38, 8.829, 8.707], [7.637, 2.713, 6.199], [3.835, 10.26, 10.82], [4.375, 1.812, 12.236], [1.472, 2.885, 6.259], [3.647, 5.361, 11.793], [7.651, 8.594, 11.933], [3.866, 8.132, 16.298], [0.607, 7.782, 6.392], [2.266, 4.87, 11.14], [0.201, 0.11, 6.514], [9.044, 9.219, 11.514], [3.303, 4.921, 16.471], [9.662, 2.708, 12.629], [7.117, 1.716, 12.61], [6.02, 6.466, 11.821], [1.792, 2.91, 7.851], [9.182, 0.542, 6.202], [5.163, 5.283, 11.244], [7.584, 2.277, 9.523], [9.522, 5.233, 7.612], [6.124, 2.01, 10.19], [1.997, 1.699, 10.858], [10.381, 8.952, 8.948], [7.81, 1.194, 6.699], [5.103, 0.162, 6.735], [3.623, 8.076, 7.281], [10.121, 4.134, 10.156], [8.703, 1.73, 10.529], [5.194, 0.178, 8.343], [0.514, 9.245, 5.678], [6.644, 5.122, 7.286], [0.252, 3.848, 5.786], [9.777, 5.136, 6.025], [3.103, 0.882, 11.77], [1.275, 4.139, 12.193], [8.309, 4.967, 5.303], [3.661, 4.729, 21.013], [5.49, 8.534, 22.886], [5.491, 5.815, 22.702], [1.994, 7.07, 24.284], [1.992, 5.816, 22.702], [0.105, 6.882, 20.684], [8.685, 6.298, 20.584], [5.488, 1.814, 24.275], [2.495, 1.72, 16.443], [3.738, 0.521, 24.64], [7.27, 10.173, 20.858], [7.239, 9.652, 23.172], [0.24, 4.407, 23.19], [1.988, 3.289, 22.893], [4.317, 1.097, 16.929], [7.237, 2.962, 24.71], [8.987, 1.814, 24.278], [8.99, 3.293, 22.897], [2.829, 7.637, 15.084], [5.233, 5.012, 16.936], [8.688, 4.052, 15.369], [7.239, 8.216, 24.706], [1.984, 0.566, 22.689], [8.994, 5.82, 22.708], [8.987, 0.567, 22.689], [1.992, 8.536, 22.886], [9.034, 4.966, 19.113], [0.238, 2.961, 24.711], [5.488, 0.563, 22.688], [0.47, 10.498, 20.942], [3.74, 4.404, 23.182], [1.58, 3.226, 17.317], [9.552, 2.026, 20.263], [4.211, 3.271, 19.667], [3.742, 8.218, 24.705], [1.45, 1.935, 20.973], [5.479, 0.571, 20.583], [8.046, 3.198, 19.659], [8.739, 7.986, 18.954], [3.941, 9.73, 21.106], [5.491, 7.068, 24.285], [4.895, 8.143, 19.275], [5.25, 5.176, 19.037], [7.494, 3.471, 17.617], [7.237, 0.52, 24.645], [3.743, 5.773, 24.657], [6.21, 1.321, 16.22], [10.109, 3.008, 17.57], [5.942, 4.398, 15.222], [3.741, 9.653, 23.168], [6.06, 2.455, 20.096], [2.136, 2.605, 19.191], [7.241, 5.773, 24.662], [4.555, 3.051, 17.681], [8.991, 8.539, 22.894], [0.628, 3.981, 21.11], [9.213, 0.086, 19.968], [5.49, 3.288, 22.891], [0.248, 5.774, 24.665], [1.987, 1.814, 24.277], [6.908, 7.136, 20.678], [5.091, 6.442, 20.56], [9.347, 4.889, 17.054], [0.501, 9.503, 15.235], [0.242, 9.654, 23.17], [0.235, 0.52, 24.646], [8.993, 7.071, 24.29], [1.588, 5.662, 20.504], [7.24, 4.407, 23.187], [3.036, 7.198, 20.529], [3.738, 2.962, 24.706], [0.245, 8.217, 24.704], [7.507, 4.518, 21.073], [10.312, 10.212, 18.29], [3.184, 8.878, 19.547], [1.969, 9.139, 14.03], [5.824, 3.916, 11.854], [9.296, 5.213, 12.421], [7.972, 6.653, 11.893], [7.951, 1.772, 16.775], [2.742, 7.876, 17.528], [7.84, 1.068, 18.551], [0.705, 4.694, 16.094], [3.588, 1.883, 21.008], [1.83, 6.215, 16.736], [10.128, 8.898, 16.902], [1.426, 6.199, 10.694], [7.428, 4.503, 14.045], [4.5, 0.348, 18.758], [7.219, 7.935, 17.768], [8.189, 8.924, 16.43], [7.496, 6.143, 17.16], [4.134, 9.692, 16.081], [10.441, 6.944, 16.888], [7.637, 6.369, 13.976], [2.469, 0.3, 13.141]]}, "structure_after_r2SCAN": {"cell_angstrom": [10.5, 10.5, 30.0], "elements": "Si O O Si O O O O O O O O O O Si O O O O Si O Si O Si O O O Si O O Si O Si Si O O O O O Si O O Si Si Si Si Si O O O O O O Si Si O O O Si Si Si Si O O O O O O Si Si O O O O O Hf O O Hf Hf O O O Hf Hf O Hf O Hf O O Hf O O O O O O O O O O Hf Hf O Hf O Hf Hf Hf O O Hf O O O O O O O O Hf O O O O O O Hf O O Hf O Hf Hf O Hf O Hf Hf Hf O O O O O Te Sn O O Sn Te O O O O Sn Sn O Te O Te O O O O O O", "tags": "011000001100101101111111010100100110011011101011111001101100001100000110122221121212221222111222221221211121111121112211121121211222111122212122111111111111111111111111", "positions_angstrom": [[5.218, 5.362, 8.054], [2.054, 8.182, 12.599], [7.872, 3.839, 9.176], [4.324, 3.213, 6.165], [1.137, 1.319, 5.981], [6.629, 0.207, 6.183], [0.399, 10.289, 8.135], [4.559, 6.758, 7.495], [2.678, 3.98, 9.879], [2.374, 5.883, 18.826], [2.836, 3.386, 5.523], [2.194, 7.564, 6.711], [1.079, 8.641, 10.004], [7.838, 1.337, 8.3], [2.345, 2.469, 9.319], [8.563, 6.299, 9.92], [4.456, 1.588, 6.294], [9.136, 9.366, 9.888], [5.61, 7.621, 16.624], [8.771, 1.566, 12.097], [5.275, 5.273, 9.638], [3.866, 10.308, 9.202], [3.008, 1.102, 8.746], [5.952, 2.409, 11.778], [0.028, 6.51, 5.562], [9.396, 0.095, 12.366], [10.154, 7.907, 7.716], [1.125, 7.755, 11.355], [5.563, 3.87, 5.289], [4.366, 4.037, 7.587], [10.267, 4.066, 11.785], [4.326, 9.26, 6.342], [7.028, 4.199, 5.991], [9.06, 4.959, 9.168], [10.082, 7.989, 11.936], [3.38, 8.829, 8.707], [7.637, 2.713, 6.199], [3.88, 10.329, 10.823], [4.48, 1.943, 12.213], [1.472, 2.885, 6.259], [3.751, 5.277, 11.837], [7.656, 8.661, 11.925], [4.475, 8.756, 16.444], [0.607, 7.782, 6.392], [2.341, 4.917, 11.162], [0.201, 0.11, 6.514], [9.06, 9.252, 11.51], [3.936, 5.452, 16.808], [9.767, 2.726, 12.605], [7.219, 1.768, 12.62], [6.033, 6.592, 11.703], [1.792, 2.91, 7.851], [9.182, 0.542, 6.202], [5.254, 5.306, 11.251], [7.64, 2.296, 9.517], [9.522, 5.233, 7.612], [6.188, 2.086, 10.211], [2.085, 1.804, 10.866], [10.381, 8.952, 8.948], [7.81, 1.194, 6.699], [5.103, 0.162, 6.735], [3.623, 8.076, 7.281], [10.19, 4.191, 10.142], [8.772, 1.754, 10.516], [5.194, 0.178, 8.343], [0.514, 9.245, 5.678], [6.644, 5.122, 7.286], [0.252, 3.848, 5.786], [9.777, 5.136, 6.025], [3.214, 1.007, 11.752], [1.326, 4.199, 12.199], [8.309, 4.967, 5.303], [4.422, 5.454, 21.267], [6.25, 9.268, 23.145], [6.251, 6.549, 22.96], [2.753, 7.804, 24.542], [2.752, 6.55, 22.96], [0.81, 7.601, 20.859], [9.406, 6.971, 20.738], [6.248, 2.548, 24.534], [3.288, 2.348, 16.696], [4.498, 1.255, 24.898], [8.014, 10.883, 21.168], [7.999, 10.386, 23.431], [1.0, 5.141, 23.448], [2.747, 4.023, 23.152], [5.096, 1.693, 17.164], [7.996, 3.696, 24.968], [9.746, 2.548, 24.536], [9.749, 4.027, 23.155], [3.444, 8.276, 15.216], [5.927, 5.584, 17.132], [9.313, 4.709, 15.424], [7.998, 8.95, 24.964], [2.743, 1.3, 22.947], [9.753, 6.554, 22.967], [9.746, 1.301, 22.948], [2.751, 9.27, 23.144], [9.667, 5.637, 19.238], [0.997, 3.695, 24.97], [6.248, 1.297, 22.946], [1.24, 11.363, 21.137], [4.499, 5.138, 23.441], [2.344, 3.855, 17.509], [10.144, 2.824, 20.521], [4.931, 3.993, 19.896], [4.501, 8.952, 24.963], [2.263, 2.687, 21.24], [6.226, 1.288, 20.842], [8.678, 3.934, 19.86], [9.326, 8.432, 18.965], [4.687, 10.433, 21.346], [6.25, 7.802, 24.543], [5.656, 8.814, 19.503], [6.011, 5.85, 19.262], [8.251, 4.044, 17.761], [7.996, 1.254, 24.903], [4.503, 6.507, 24.915], [6.993, 1.89, 16.45], [10.844, 3.612, 17.728], [6.48, 4.697, 15.505], [4.5, 10.387, 23.427], [6.763, 3.171, 20.363], [2.898, 3.324, 19.426], [8.0, 6.507, 24.921], [5.344, 3.662, 17.954], [9.75, 9.273, 23.153], [1.386, 4.72, 21.363], [9.899, 0.893, 20.306], [6.25, 4.022, 23.149], [1.008, 6.508, 24.924], [2.746, 2.548, 24.535], [7.66, 7.847, 20.95], [5.86, 7.124, 20.801], [10.01, 5.434, 17.156], [1.005, 9.945, 15.563], [1.001, 10.388, 23.429], [0.995, 1.254, 24.904], [9.752, 7.805, 24.549], [2.329, 6.404, 20.751], [7.999, 5.141, 23.446], [3.794, 7.924, 20.786], [4.497, 3.696, 24.964], [1.004, 8.951, 24.963], [8.244, 5.246, 21.316], [10.828, 10.777, 18.602], [3.977, 9.585, 19.774], [2.169, 9.379, 14.13], [6.048, 4.024, 11.922], [9.302, 5.212, 12.387], [7.983, 6.713, 11.831], [8.715, 2.294, 17.065], [3.379, 8.507, 17.699], [8.475, 1.711, 18.854], [1.416, 5.295, 16.282], [4.354, 2.604, 21.272], [2.498, 6.818, 17.006], [10.652, 9.388, 17.274], [1.566, 6.308, 10.811], [7.868, 4.651, 14.216], [5.25, 1.004, 19.026], [7.774, 8.434, 17.821], [8.776, 9.443, 16.56], [8.045, 6.654, 17.196], [4.913, 10.284, 16.424], [11.078, 7.463, 17.105], [7.707, 6.47, 13.865], [2.594, 0.476, 13.141]]}, "run_times": ["melt and quench of 2 cells with the learned potential PET-MAD, 64 runs (168 atoms): 2,907 to 5,144 s each on 4 vCPUs (AMD EPYC).", "r²SCAN relaxation, 128 runs (168 atoms): 144 to 926 s each on 16 vCPUs (AMD EPYC, Intel Xeon).", "HSE06 single point, 4 runs (168 atoms): 432 to 620 s each on 16 vCPUs (AMD EPYC)."]}